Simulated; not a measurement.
{"formula": "BeSiAsP", "space_group": "Cc", "property": "point defect", "of": {"defect": "Be vacancy"}, "method": {"name": "DD-RSH-CAM supercell at one k-point, with the atoms held where r²SCAN left them after a search in PBEsol, and corrected for its size", "program": "VASP 6.6.1, with our DFT code for the band gap and the permittivities, and pydefect 0.10.1 for the correction", "known_error": "This sort of defect wasn't checked systematically, but donors' levels deeper than 0.1 eV were 0.4 eV from measured ones on average, and anion vacancies' 0.2 eV."}, "notes": ["Charges from +2 to −2 were calculated, in a supercell of 48 atoms whose images lie 9.8 Å apart. There, at one mean-value k-point, away from Γ, VASP relaxed 35 defect structures with PBEsol, and then, with r²SCAN, the best at each charge that the defect held. A relaxation stops, often at its first step in the second functional, once it is predicted to gain under 4 meV more in the first or 8 meV in the second, and that gain is counted. One that runs out of steps may have up to 50 meV left. The size correction (after Kumagai and Oba) uses a static permittivity of 10.1 to 10.5 by axis.", "The remaining notes are on the crystal's structure and ground state.", "The gap in r²SCAN is typically 20 to 30% too narrow, by our tests."], "caution": "Some of these results are doubtful; see the notes after them.", "values": {"stable_charges": null, "transition_levels": null}, "structure": {"cell": {"a": 7.39, "b": 7.39, "c": 6.372, "beta": 125.22}, "sites": [["Be", "4a", 0, 0.133, 0], ["Si", "4a", 0.0134, 0.3807, 0.4999], ["As", "4a", 0.1241, 0.1164, 0.7501], ["P", "4a", 0.1392, 0.3685, 0.2499]], "relaxed_in": "r²SCAN", "starting_structure": "a calculated one from the Open Quantum Materials Database"}, "ground_state": {"method": "r²SCAN", "program": "our DFT code", "energy_above_hull_meV_per_atom": 4, "magnetic_order": "none"}, "notes_on_the_results": {"notes": ["VASP then ran DD-RSH-CAM on five of the defect's structures and on the perfect cell, with the atoms held. Those are the states that were stable in r²SCAN or might become so, and the hybrid hasn't tested any other charge. The valence-band top is the perfect cell's highest level, moved by r²SCAN's step from its k-point to the true top, and the gap of 1.8 eV is DD-RSH-CAM's by our DFT code. DD-RSH-CAM's share of exact exchange falls from 100% at short range to 11% at long range, which is the inverse of the crystal's electronic permittivity, and is half way between at 0.4 Å.", "Its levels in DD-RSH-CAM aren't settled, since at a charge of 0 a carrier has a wide orbital, which in so small a cell gains up to 0.2 eV too much by exchange with itself.", "Counting from the valence-band top, the study from r²SCAN's energies, in HSE06's gap of 1.7 eV, has (+2/0) at 0.26 eV; (0/−1) at 0.27 eV; (−1/−2) at 0.74 eV. That puts (+2/0) 1.45 eV, (0/−1) 1.44 eV and (−1/−2) 0.97 eV below HSE06's conduction-band bottom. Not all of that study's levels are settled.", "These further numbers aren't settled. By DD-RSH-CAM's own states, at +2, +1, 0, −1 and −2, (+2/0) lies 0.18 eV above the valence-band top, (0/−1) lies 0.50 eV above the valence-band top and (−1/−2) lies 0.75 eV below the conduction-band bottom. The energy of so spread a hole depends on the cell. At its one k-point, the perfect crystal's highest filled level lies 0.22 eV below the valence-band top, and the hole gains up to 0.21 eV by exchange with itself."]}, "run_times": {"this_property": ["Our DFT code, r²SCAN DFPT permittivity and Born charges with their ground state (8 atoms, 147 k-points, 686-point k-mesh for the density and further k-points of its own for the field's response): 62 s on 16 vCPUs (AMD EPYC).", "Our DFT code, RPA@r²SCAN dielectric matrix at one q-point with its ground state (8 atoms, 9 k-points, 1,276 empty bands, 150 eV screening cutoff): 39 s on 16 vCPUs (AMD EPYC).", "Our DFT code, DD-RSH-CAM single point (8 atoms, 5×5×5 k-mesh): 55 s on 16 vCPUs (AMD EPYC).", "Our DFT code, DD-RSH-CAM's screened stand-in single point with band energies, 2 runs (8 atoms, 5×5×5 k-mesh): 66 s (bands at 1 k-point) and 75 s (bands at 2 k-points) on 16 vCPUs (AMD EPYC).", "Our DFT code, r²SCAN single point (8 atoms, 75 k-points): 9 s on 4 vCPUs (AMD EPYC).", "Our DFT code, HSE06 single point with band energies, 2 runs (8 atoms, 5×5×5 k-mesh): 47 s (bands at 1 k-point) and 58 s (bands at 2 k-points) on 16 vCPUs (AMD EPYC).", "Our DFT code, r²SCAN single point with band energies (8 atoms, 128 k-points, bands at 4 k-points): 12 s on 4 vCPUs (AMD EPYC).", "Our DFT code, r²SCAN DFPT Γ-point phonons, permittivity and Born charges with their ground state (8 atoms, 147 k-points, 686-point k-mesh for the density and further k-points of its own for the field's response): 75 s on 16 vCPUs (AMD EPYC).", "pydefect, finite-size charge corrections, 29 runs: 2 to 3 s each on 4 vCPUs, summing to 61 s.", "Its runs, timed or not, include those on the perfect crystal, and the semilocal search for the defect's structures."]}}